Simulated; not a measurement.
{"formula": "NH3SO3", "space_group": "Pbca", "property": "Bader charges", "method": {"name": "r²SCAN+rVV10, with Bader's analysis of the density", "program": "our DFT code", "known_error": "In our tests on over 100 crystals, our DFT code's and VASP's mean charges of an element differed by 0.01 e in the median, and by about 0.3 e at most, in perchlorates, where our DFT code's match a calculation with all the electrons."}, "notes": ["A Bader charge is not an oxidation state: in a salt it's usually smaller, and in an alloy it also counts how the atoms share the space.", "Our own script averages the atoms' charges, and gives any maximum of the density on a bond between two like atoms of a non-metal or metalloid to those atoms.", "The remaining notes are on the crystal's structure and ground state.", "In a crystal of molecules, the gap in r²SCAN+rVV10 was typically 35 to 45% narrower than by G₀W₀ in our tests."], "caution": "The crystal's structure or ground state is in some doubt; see the notes after the results.", "values": {"mean_charges_e": {"N": -1.19, "H": 0.52, "S": 3.8, "O": -1.39}, "mean_basin_volumes_Å3": {"N": 12.0, "H": 2.3, "S": 4.2, "O": 16.5}}, "structure": {"cell": {"a": 7.962, "b": 9.199, "c": 7.926}, "sites": [["N", "8c", 0.2384, 0.0785, 0.0384], ["H", "8c", 0.145, 0.5724, 0.0953], ["H", "8c", 0.1948, 0.5251, 0.5142], ["H", "8c", 0.2507, 0.6334, 0.9255], ["S", "8c", 0.0905, 0.1713, 0.1677], ["O", "8c", 0.0531, 0.6794, 0.4435], ["O", "8c", 0.0713, 0.0736, 0.3092], ["O", "8c", 0.1737, 0.1929, 0.7028]], "relaxed_in": "r²SCAN+rVV10", "starting_structure": "a calculated one from the Materials Project"}, "ground_state": {"method": "r²SCAN+rVV10", "program": "our DFT code", "energy_above_hull_meV_per_atom": 23, "magnetic_order": "none"}, "notes_on_the_results": {"notes": ["The remaining notes are on the crystal's structure and ground state.", "Learned potentials relaxed some other structures of this formula and put them higher, and DFT didn't calculate them, so one may still be lower."]}, "run_times": {"this_property": ["Our DFT code, r²SCAN+rVV10 single point with Bader charges (64 atoms, 72 k-points): 42 s on 16 vCPUs (Intel Xeon)."]}}